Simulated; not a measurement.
{"formula": "Ba3Mn2ZrO9", "space_group": "P6_3/mmc", "property": "relaxed structure and formation energy", "method": {"name": "r²SCAN+U (U = 1.7 eV on Mn)", "program": "dft", "known_error": "On oxides and halides with a U in our tests, it missed measured formation enthalpies by 0.03 eV per atom and volumes by 1% on average. Its competing phases and elements may have used any of our builds. Put on one zero, their energies agreed within 0.13 meV per atom in nine of ten, but about one magnetic run in fifty ended in another state."}, "notes": ["A learned potential took the relaxation's first steps, and DFT finished it. No distortion of lower symmetry was looked for, except any that an order of spins or orbitals brings, so the crystal may be unstable against one.", "The hull is built from a list of measured and predicted phases of these elements, in the same method. Most of those were relaxed by a learned potential and then loosely by DFT, which in a few left the potential's cell as it was.", "The energies of the metals with a U, and of O₂, F₂ and Cl₂, each have a shift that is fitted to measured formation enthalpies.", "A label such as Ba1 counts that element's sites, in the structure's order.", "The formation energy is relative to bcc Ba, Mn's fitted energy, ω-Zr (not its usual form) and O₂'s fitted energy.", "Our list of phases has no other structure of this formula, so none was compared.", "In our tests on oxides, the gap in r²SCAN with a U missed measured ones by 0.5 eV on average, and was about as often too wide as too narrow.", "r²SCAN+U can choose the wrong magnetic order, or give one to a crystal that really has none."], "values": {"formation_energy_eV_per_atom": -2.941, "energy_above_hull_meV_per_atom": 1, "band_gap_eV": 2.76, "gap_is_direct": true, "least_direct_gap_eV": 2.76, "density_g_per_cm3": 6.27, "volume_Å3_per_atom": 13.36, "magnetic_order": "antiferromagnetic", "kind_of_order_is_decided_in_this_method": true, "net_moment_μB_per_formula_unit": 0.0, "dimensions_of_bonding": 3, "is_polar": false, "nearest_neighbours_Å": {"Mn–O": 1.91, "Zr–O": 2.09, "Ba–O": 2.87}, "neighbours": {"Ba1": "12 O (6 at 2.88 and 6 at 2.89 Å) [BaO₁₂ anticuboctahedron]", "Ba2": "12 O (9 at 2.87 and 3 at 2.99 Å) [BaO₁₂ cuboctahedron]", "Mn": "6 O (3 at 1.91 and 3 at 1.92 Å) [MnO₆ octahedron, angles 81 to 93°]", "Zr": "6 O at 2.09 Å [ZrO₆ octahedron]", "O1": "2 Mn at 1.92 Å (83° apart) and 4 Ba (2 at 2.87 and 2 at 2.88 Å)", "O2": "1 Mn at 1.91 Å, 1 Zr at 2.09 Å (Mn–O–Zr 178°) and 4 Ba (2 at 2.87, 1 at 2.89 and 1 at 2.99 Å)"}, "shortest_distances_of_other_pairs_Å": {"Mn–Mn": 2.55, "Ba–Mn": 3.43, "Ba–Zr": 3.51, "Ba–Ba": 3.96, "Mn–Zr": 4.0}, "lowest_mixture_of_other_formulas": [{"formula": "Ba4Mn3ZrO12", "space_group": "R-3m", "share_of_atoms": 0.889, "formation_energy_eV_per_atom": -2.849, "structure_is_from": "OQMD"}, {"formula": "BaZrO3", "space_group": "Pm-3m", "share_of_atoms": 0.111, "formation_energy_eV_per_atom": -3.685, "structure_is_from": "the Materials Project"}], "energy_above_that_mixture_meV_per_atom": 1}, "structure": {"cell": {"a": 5.741, "c": 14.043}, "sites": [["Ba", "2b", 0, 0, 0.25], ["Ba", "4f", "1/3", "2/3", 0.0951], ["Mn", "4f", "1/3", "2/3", 0.6591], ["Zr", "2a", 0, 0, 0], ["O", "6h", 0.5219, 0.0438, 0.25], ["O", "12k", 0.1728, 0.3456, 0.5849]], "relaxed_in": "r²SCAN+U (U = 1.7 eV on Mn)", "before_relaxation": {"source": "a guess, made by putting other elements into another crystal's structure, and relaxing or resizing it with learned potentials", "space_group": "P6_3/mmc", "cell": {"a": 5.732, "c": 14.019}, "sites": [["Ba", "2b", 0, 0, 0.25], ["Ba", "4f", "1/3", "2/3", 0.095], ["Mn", "4f", "1/3", "2/3", 0.659], ["Zr", "2a", 0, 0, 0], ["O", "6h", 0.5219, 0.0438, 0.25], ["O", "12k", 0.1729, 0.3458, 0.585]]}}, "notes_on_the_results": {"notes": ["Through its 12 O, Ba1 shares faces with 6 Ba, 6 Mn and 2 Zr, and corners with 12 Ba. Through its 12 O, Ba2 shares faces with 7 Ba, 4 Mn and 3 Zr, and corners with 9 Ba and 3 Mn. Through its 6 O, Mn shares faces with 7 Ba and 1 Mn, and corners with 3 Ba and 3 Zr. Through its 6 O, Zr shares faces with 8 Ba, and corners with 6 Mn.", "The relaxed crystal is itself among the listed phases, one built by analogy with a form of Ba₃ZrRu₂O₉.", "Occupations of the d shells' natural orbitals, out of 1 for each spin, with U = 1.7 eV on Mn: Mn, majority 0.99 × 3, 0.48 × 2 and minority 0.33 × 2, 0.14 × 3.", "The band gap is direct, at Γ."]}, "run_times": {"relaxation_and_ground_state": ["The learned potential PET-OMat, first guess at the structure, which DFT may not use (30 atoms): 13 s on 4 vCPUs (AMD EPYC).", "r²SCAN+U single point, 7 runs (30 atoms, 32 k-points): from 16 s (light settings) to 29 s (spin-polarised) on 4 vCPUs (AMD EPYC), summing to 2.8 min.", "r²SCAN+U single point, 6 runs (spin-polarised): from 15 s (30 atoms, 147 k-points) to 34 s (60 atoms, 16 k-points, light settings) on 16 vCPUs (AMD EPYC), summing to 2.6 min.", "r²SCAN+U relaxation, 2 runs (30 atoms, 32 k-points, spin-polarised): 18 s (4 steps) and 21 s (5 steps) on 16 vCPUs (AMD EPYC).", "r²SCAN+U single point with band energies, 2 runs (30 atoms, 147 k-points, spin-polarised): 28 s (bands at 3 k-points) and 41 s (bands at 40 k-points) on 16 vCPUs (AMD EPYC).", "Together these used 82 vCPU-minutes."]}}